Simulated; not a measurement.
{"material": "amorphous Zr₇₄Hf₂₀Si₆ oxide", "family": "amorphous high-κ oxides", "design": {"base": "Zr", "second": "Si", "second_percent": 6, "third": "Hf", "third_percent": 20, "fourth": null, "fourth_percent": 0, "nitrogen": 0}, "nominal_atomic_percent": {"Hf": 6.67, "O": 66.67, "Si": 2.0, "Zr": 24.67}, "method": "One cell of this glass, which learned potentials quenched from the melt and DFT then relaxed. One cell's values scatter about the glass's. Springs kept the hot anions from pairing. So fast a quench leaves more disorder than a real glass has, and the composition may really crystallise or unmix. VASP then calculated the cells in r²SCAN+rVV10 at one k-point, without spin. A cell counts as relaxed if no force is over 0.15 eV/Å. A learned potential proposes how the ions follow a strain or a field, and directions in which it slides are pinned. That can leave one cell's modulus a fifth too high. The moduli are Voigt's averages, an upper bound. Neighbours are counted within 1.32 times the cation's usual distance to its three nearest anions, and their means are over the cations. The mean bond length averages each kind of bond's median. The formation energy is from the elements' crystals and molecules, whose runs had their own cutoff and k-meshes, with no correction. The electrons' responses are plain r²SCAN's. The spectrum is of independent electrons on a finer mesh, with the empty bands raised by HSE06's shift. Tauc's line is fitted where α is 30,000 to 200,000 per cm, and no gap is given where it ends well below the cells' lowest transitions. The index is at 633 nm, from ε∞ in a finite field, with that spectrum's dispersion.", "check_against_measurements": {"summary": "Against measurements on dense films and bulk glasses of oxides and oxynitrides, this method's mean error, and its root-mean-square error in a change, were: density 1% low and 5% (45 cases); Young's modulus 18% low and 21% (29 cases); index 1% high and 3% (34 cases); dielectric constant κ 3% low and 37% (76 cases); Tauc gap 13% low and 23% (31 cases, and 1 with no value). Over amorphous materials of all sorts, they were 1% high and 2% for 50 bond lengths, and 1% high and 13% for 53 coordination numbers. No formation energy or thermal conductivity was compared.", "properties": {"density": {"bar": "met", "least_change_taken_as_resolved": "12%"}, "Young's modulus": {"bar": "missed, with an error in a change of 21% (23% among films), against a bar of 11% and 64% for predicting no change", "least_change_taken_as_resolved": "26%"}, "refractive index": {"bar": "missed, with an error in a change of 4.1% among films, against a bar of 3.5% and 19% for predicting no change", "least_change_taken_as_resolved": "7%"}, "dielectric constant κ": {"bar": "missed, with an error in a change of 37% (45% among films), against a bar of 15% and 90% for predicting no change", "least_change_taken_as_resolved": "57%"}, "Tauc gap": {"bar": "missed, with an error in a change of 23%, against a bar of 9% and 39% for predicting no change", "least_change_taken_as_resolved": "26%"}, "mean bond length": {"bar": "missed, with an error in a change of 2.7% among films, against a bar of 2% and 22% for predicting no change", "least_change_taken_as_resolved": "4%"}, "mean coordination number": {"bar": "missed, with an error in a change of 13% (15% among films), against a bar of 10% and 69% for predicting no change", "least_change_taken_as_resolved": "17%"}}}, "known_limit": "In the comparison with measurements, five of nine films with much La or Zr had a calculated κ of 1.6 to 1.8 times the measured one, though two of LaLuO₃ had a third too little. So a rise in κ that comes from adding either may not be real.", "atoms_in_the_cell": {"Hf": 7, "O": 68, "Si": 2, "Zr": 25}, "density_g_per_cm3": 5.963, "youngs_modulus_gpa": 128.23, "mean_coordination": 6.206, "mean_bond_length_angstrom": 2.094, "formation_energy_ev_per_atom": -3.611, "static_dielectric_constant": 22.871, "refractive_index": 2.117, "tauc_gap_ev": 5.221, "bulk_modulus_gpa": 113.304, "shear_modulus_gpa": 48.891, "electronic_dielectric_constant": 4.334, "hse06_gap_between_levels_at_gamma_ev": 5.104, "failures": [], "structure_from_the_learned_potential": {"cubic_cell_side_angstrom": 10.929, "positions_angstrom": {"Hf": [[1.707, 5.128, 6.842], [3.296, 2.853, 0.866], [6.413, 3.112, 3.397], [3.999, 0.149, 9.734], [10.926, 9.403, 9.081], [5.508, 8.68, 10.593], [2.436, 7.561, 2.571]], "O": [[0.811, 4.129, 5.324], [0.67, 10.216, 7.298], [1.484, 7.088, 6.487], [8.667, 4.753, 9.137], [0.79, 8.143, 3.765], [10.051, 0.827, 0.927], [2.946, 9.568, 5.682], [9.032, 9.756, 2.735], [8.085, 4.308, 3.25], [3.63, 4.716, 6.311], [7.076, 5.078, 0.409], [4.013, 8.777, 3.507], [7.879, 1.83, 7.726], [4.302, 4.444, 10.889], [9.366, 10.617, 8.756], [8.422, 7.302, 10.107], [10.845, 4.997, 7.898], [9.812, 3.395, 1.077], [3.992, 7.423, 1.065], [5.235, 6.747, 9.892], [10.7, 1.828, 7.13], [2.195, 3.343, 2.583], [2.034, 3.361, 7.955], [1.36, 10.927, 9.754], [6.561, 7.746, 1.096], [2.897, 5.654, 8.711], [2.236, 9.463, 1.782], [5.996, 10.659, 2.812], [0.117, 0.45, 4.824], [7.135, 6.834, 7.529], [1.681, 3.672, 0.046], [10.36, 5.695, 0.263], [2.221, 1.647, 6.05], [5.205, 2.267, 1.837], [10.366, 2.74, 3.717], [8.55, 0.717, 4.842], [4.826, 7.449, 5.639], [8.047, 1.767, 10.605], [7.384, 10.071, 10.895], [0.896, 0.846, 2.6], [1.8, 6.343, 1.088], [6.009, 1.772, 4.997], [8.792, 7.136, 2.109], [9.966, 9.121, 5.528], [5.756, 1.215, 9.988], [5.727, 9.885, 8.915], [7.791, 10.036, 6.799], [5.281, 4.87, 2.853], [3.333, 2.126, 9.708], [7.762, 1.739, 2.495], [4.902, 10.349, 0.652], [7.632, 8.391, 4.598], [3.327, 0.244, 7.837], [2.917, 0.833, 0.874], [5.937, 4.312, 8.253], [6.162, 4.325, 5.131], [3.496, 8.916, 9.876], [5.316, 10.078, 5.473], [9.867, 7.969, 7.983], [10.428, 2.364, 9.639], [10.479, 5.491, 2.98], [3.398, 0.995, 3.927], [2.999, 6.144, 3.792], [4.755, 2.329, 7.243], [0.959, 7.551, 9.536], [9.362, 6.521, 5.284], [8.623, 3.794, 6.228], [10.502, 9.258, 0.191]], "Si": [[9.585, 2.125, 0.062], [4.289, 8.852, 5.124]], "Zr": [[7.367, 0.209, 8.934], [7.112, 10.319, 4.452], [4.08, 0.882, 5.96], [0.817, 4.582, 1.506], [1.394, 2.091, 4.238], [2.814, 7.032, 10.174], [8.759, 5.157, 1.509], [9.791, 4.51, 4.661], [9.714, 0.153, 6.46], [10.156, 6.323, 9.32], [6.937, 5.826, 9.181], [1.002, 10.774, 0.869], [9.749, 0.879, 3.113], [1.077, 8.812, 5.781], [9.649, 7.855, 3.772], [3.903, 10.637, 2.462], [1.591, 1.422, 8.076], [5.361, 5.881, 1.114], [8.563, 8.629, 0.771], [4.572, 5.62, 4.865], [6.574, 0.911, 1.001], [9.592, 3.325, 8.006], [6.567, 3.066, 6.654], [8.328, 8.015, 6.561], [3.921, 3.839, 8.703]]}}, "structure_relaxed_by_dft": {"cubic_cell_side_angstrom": 10.918, "positions_angstrom": {"Hf": [[1.698, 5.147, 6.835], [3.285, 2.85, 0.857], [6.418, 3.09, 3.379], [3.972, 0.129, 9.72], [0.02, 9.397, 9.066], [5.5, 8.666, 10.59], [2.425, 7.553, 2.571]], "O": [[0.801, 4.141, 5.319], [0.677, 10.233, 7.294], [1.467, 7.11, 6.474], [8.672, 4.729, 9.168], [0.789, 8.146, 3.765], [10.049, 0.835, 0.924], [2.966, 9.565, 5.706], [9.043, 9.748, 2.717], [8.076, 4.303, 3.226], [3.624, 4.706, 6.31], [7.042, 5.054, 0.425], [3.99, 8.773, 3.514], [7.899, 1.815, 7.701], [4.264, 4.46, 10.88], [9.384, 10.619, 8.754], [8.413, 7.268, 10.131], [10.832, 5.006, 7.89], [9.792, 3.401, 1.058], [3.99, 7.433, 1.079], [5.227, 6.73, 9.896], [10.689, 1.852, 7.092], [2.208, 3.337, 2.584], [2.023, 3.369, 7.942], [1.388, 10.917, 9.746], [6.551, 7.734, 1.107], [2.885, 5.645, 8.681], [2.231, 9.448, 1.775], [5.981, 10.644, 2.787], [0.142, 0.435, 4.819], [7.147, 6.821, 7.556], [1.648, 3.641, 0.058], [10.366, 5.705, 0.275], [2.221, 1.658, 6.052], [5.197, 2.261, 1.818], [10.365, 2.748, 3.693], [8.568, 0.731, 4.848], [4.837, 7.424, 5.638], [8.042, 1.765, 10.581], [7.374, 10.054, 10.873], [0.907, 0.842, 2.6], [1.812, 6.315, 1.092], [6.046, 1.721, 4.974], [8.784, 7.139, 2.117], [9.95, 9.122, 5.543], [5.752, 1.202, 9.947], [5.711, 9.85, 8.904], [7.782, 10.042, 6.843], [5.257, 4.836, 2.849], [3.343, 2.127, 9.696], [7.751, 1.711, 2.494], [4.897, 10.348, 0.641], [7.623, 8.438, 4.604], [3.318, 0.244, 7.827], [2.908, 0.83, 0.869], [5.945, 4.287, 8.238], [6.15, 4.283, 5.113], [3.481, 8.897, 9.877], [5.325, 10.059, 5.468], [9.838, 7.979, 7.997], [10.442, 2.343, 9.611], [10.464, 5.505, 2.982], [3.399, 0.996, 3.925], [2.989, 6.137, 3.794], [4.747, 2.317, 7.216], [0.964, 7.543, 9.524], [9.319, 6.521, 5.282], [8.605, 3.804, 6.223], [10.488, 9.252, 0.175]], "Si": [[9.584, 2.124, 0.046], [4.297, 8.831, 5.13]], "Zr": [[7.363, 0.181, 8.905], [7.087, 10.377, 4.434], [4.057, 0.853, 5.962], [0.808, 4.566, 1.528], [1.398, 2.093, 4.245], [2.816, 7.003, 10.164], [8.747, 5.177, 1.477], [9.77, 4.511, 4.647], [9.7, 0.166, 6.476], [10.149, 6.33, 9.316], [6.93, 5.789, 9.194], [1.001, 10.762, 0.867], [9.757, 0.885, 3.11], [1.08, 8.843, 5.757], [9.63, 7.866, 3.782], [3.892, 10.63, 2.451], [1.568, 1.43, 8.075], [5.331, 5.871, 1.125], [8.562, 8.635, 0.789], [4.571, 5.598, 4.853], [6.561, 0.912, 0.965], [9.582, 3.329, 7.992], [6.566, 3.035, 6.641], [8.303, 8.018, 6.56], [3.916, 3.827, 8.662]]}}, "run_times": ["melt and quench on the learned potential PET-MAD-S 1.6 (with VASP's single points, to correct its pressure), 6 runs (99 to 102 atoms): 6,125 to 12,467 s each on 4 vCPUs (AMD EPYC, Intel Xeon).", "r²SCAN+rVV10 relaxation in VASP, 6 runs (99 to 102 atoms): 270 to 744 s each on 16 vCPUs (AMD EPYC, Intel Xeon).", "r²SCAN response to a field in VASP, 4 runs (99 to 102 atoms): 1,592 to 3,982 s each on 16 vCPUs (AMD EPYC, Intel Xeon).", "r²SCAN+rVV10 force constants in VASP, 4 runs (99 to 102 atoms): 580 to 744 s each on 16 vCPUs (AMD EPYC, Intel Xeon).", "r²SCAN+rVV10 elastic constants in VASP, 6 runs (99 to 102 atoms): 766 to 1,335 s each on 16 vCPUs (AMD EPYC, Intel Xeon).", "HSE06 levels in VASP, 4 runs (99 to 102 atoms): 203 to 303 s each on 16 vCPUs (AMD EPYC, Intel Xeon).", "r²SCAN optical spectrum in VASP, 4 runs (99 to 102 atoms): 577 to 1,104 s each on 16 vCPUs (AMD EPYC)."]}